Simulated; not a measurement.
{"material": "amorphous SiO₂/largely crystalline HfO₂ with an oxide layer of 50% Ca and 50% Sr", "family": "dipole layers between amorphous silica and largely crystalline hafnia", "design": {"dopant": "Sr", "codopant": "Ca", "share": 50}, "added_cations_1e14_per_cm2": {"Ca": 3.63, "Sr": 3.63}, "method": "Learned potentials made this structure. NEP89 quenched the two films, and PET-MAD relaxed them, and then, with every mass set to 25 u, melted the middle of the stack at 5000 K, held it at 3200 K for 4.5 ps, cooled it to 1400 K in 9 ps and then to 100 K, and relaxed it. r²SCAN at 500 eV (PAW, Γ point, dipole correction) then relaxed it for up to 12 steps, towards 0.12 eV/Å. Atoms tagged 0 stayed where the potentials put them, and those tagged 2 moved as one body. The undoped stacks' and crystalline oxides' values were calculated beforehand in the DFT code, with the same PAW files. A threshold shift is the vacuum step of a blank, which is the same stack with a layer of HfO₂, less this stack's.", "check_against_measurements": "This method missed its check: for six elements, differences between mean shifts were 0.32 V off, where 0.25 was allowed and predicting no change gives 0.44. That supports a large change's direction, and not its size. The other quantities are unchecked. No measured shift was compared for Ca. Measured with Sr alone, in other stacks: the most negative of five caps of unknown dose (Kirsch et al., Applied Physics Letters, 2008), whose shifts were 0.25 to 0.6 V in size (Sivasubramani et al., VLSI Symposium 2007).", "limits": "There is no silicon channel, gate metal or fixed charge, and the layer was put at the interface by hand. The potentials have no explicit long-range electrostatics. PET-MAD's energies favour large dipoles more than r²SCAN's do, so it probably exaggerates differences between layers. The slab's free faces can set its gap. The melt's height is fixed by an assumed volume for each oxide, which the added thickness mostly repeats.", "note": "This is one small glass. Its step scatters from glass to glass by 0.6 to 1.2 V, depending on the layer, so only the mean of many is a prediction. A state's shares are as the DFT code divides it among the atoms, and another division would give other shares.", "zero_of_the_shifts": "The blank only adds HfO₂ to HfO₂, which should shift nothing, yet its vacuum step lies 0.26 ± 0.05 V from that of the stack with no layer, for an unknown cause. So the zero of these shifts is unsure by about that much, and those from the blank were mostly more negative than the measured ones.", "threshold_shift_of_all_cells_V": {"mean": -1.178, "standard_error": 0.075, "cells": 127, "mean_from_the_stack_with_no_layer": -0.917}, "r2SCAN": {"vacuum_step_hafnia_less_silica_eV": -0.744, "slab_gap_eV": 4.288, "highest_filled_state_shares": {"O": 0.95, "Si": 0.0, "Hf": 0.04, "Ca": 0.0, "Sr": 0.0}, "lowest_empty_state_shares": {"O": 0.39, "Si": 0.0, "Hf": 0.61, "Ca": 0.0, "Sr": 0.0}, "threshold_shift_V": -1.641, "largest_force_left_eV_per_angstrom": 0.577, "dopants": {"Ca": {"effective_coordination_number": 4.99, "oxygen_bond_angstrom": 2.363, "share_of_its_oxygens_on_Si": 0.74, "share_of_its_oxygens_on_Hf": 0.42}, "Sr": {"effective_coordination_number": 4.42, "oxygen_bond_angstrom": 2.496, "share_of_its_oxygens_on_Si": 0.61, "share_of_its_oxygens_on_Hf": 0.44}}, "Si_O_Si_bridges": 41, "oxygens_on_one_Si": 14, "O_O_bonds": 0}, "structure_from_the_learned_potentials": {"cell_angstrom": [10.5, 10.5, 29.0], "elements": "O Si Si Si O O O Si O O O Si Si O Si O Si Si Si O Si O O Si O O O Si Si O O O O O Si O O Si O O Si O O O O Si O O Si O O O O Si O Si O O O Si Si O O Si O O O O O O O O Hf O O Hf O O O O Hf O O Hf Hf O Hf O O O Hf O Hf O O O O O Hf O Hf O O O Hf O O Hf O O Hf Hf O O Hf O O O O Hf Hf O O O O Hf O Hf O O Hf O O O Hf O O O Hf O Hf O O Hf Ca Ca Sr Ca Sr O O O Sr Ca O O Sr O O O", "tags": "1110001111100100011011100101100111000101100000110010101100000111001000012121221112122112221111122121211122121111212222112211112222121122222211211111111111111111", "positions_angstrom": [[1.579, 7.612, 11.343], [3.373, 2.794, 11.16], [6.55, 7.156, 9.298], [1.159, 3.825, 6.057], [6.919, 7.622, 6.073], [6.469, 1.469, 6.294], [10.303, 4.064, 9.969], [8.073, 2.647, 12.122], [4.317, 5.248, 19.428], [8.314, 9.678, 10.924], [4.017, 7.064, 12.954], [8.874, 3.632, 6.383], [10.361, 4.846, 8.558], [9.24, 4.677, 15.229], [3.841, 4.795, 5.861], [1.033, 4.197, 7.644], [7.846, 0.888, 6.972], [7.475, 0.237, 10.088], [4.27, 10.347, 10.16], [4.77, 3.497, 5.462], [7.516, 5.522, 11.648], [9.718, 2.694, 12.127], [1.411, 10.147, 10.717], [8.081, 8.376, 6.957], [1.217, 0.791, 8.294], [7.565, 3.965, 11.365], [1.856, 8.238, 7.475], [9.285, 5.996, 14.314], [0.488, 0.019, 9.481], [8.982, 2.022, 6.676], [10.392, 9.069, 8.927], [3.891, 1.342, 10.659], [5.46, 7.558, 10.443], [7.626, 6.251, 10.176], [2.26, 1.358, 7.191], [3.602, 4.779, 7.46], [3.718, 9.927, 8.685], [6.288, 0.166, 15.573], [2.317, 4.683, 5.269], [7.435, 1.518, 11.134], [2.154, 9.063, 11.734], [7.567, 8.204, 8.516], [1.594, 2.268, 6.043], [10.159, 4.002, 5.431], [4.715, 6.122, 5.54], [6.066, 3.047, 6.345], [3.827, 3.312, 12.592], [5.888, 10.289, 10.18], [0.318, 7.854, 7.95], [0.245, 6.421, 8.724], [10.116, 1.308, 10.032], [8.157, 9.908, 6.416], [1.709, 2.794, 11.122], [4.162, 3.597, 8.403], [6.105, 5.861, 12.338], [5.338, 7.343, 12.085], [7.372, 3.883, 5.821], [3.384, 2.216, 8.004], [7.768, 0.681, 8.557], [3.17, 9.232, 7.308], [5.41, 7.195, 6.549], [3.896, 3.851, 9.976], [6.271, 8.34, 12.931], [0.133, 2.67, 10.776], [5.585, 6.609, 8.064], [2.811, 0.039, 6.415], [3.737, 9.37, 11.355], [9.612, 7.793, 6.83], [8.996, 4.578, 7.705], [4.389, 8.449, 6.617], [5.712, 3.369, 7.917], [8.718, 5.948, 12.676], [4.267, 0.023, 23.303], [0.274, 6.533, 14.057], [5.74, 0.024, 21.918], [3.335, 0.088, 19.62], [2.975, 8.78, 23.675], [8.26, 7.022, 21.723], [7.639, 9.975, 17.87], [7.005, 8.735, 20.06], [0.767, 1.805, 18.015], [8.263, 3.523, 21.724], [7.827, 10.272, 15.009], [4.268, 3.523, 23.305], [6.852, 5.276, 22.209], [1.758, 7.247, 18.066], [8.33, 8.71, 16.305], [5.735, 7.024, 21.915], [0.168, 1.773, 23.726], [0.168, 8.774, 23.728], [5.818, 1.934, 18.377], [9.603, 2.933, 18.173], [8.391, 3.748, 19.527], [7.021, 3.723, 18.073], [7.053, 5.329, 20.095], [3.014, 0.024, 21.717], [5.415, 8.772, 23.731], [1.857, 8.89, 20.136], [9.52, 3.523, 23.306], [1.871, 3.481, 17.956], [1.601, 5.278, 22.204], [1.865, 1.752, 20.006], [4.496, 3.34, 17.81], [1.916, 5.279, 20.118], [1.605, 1.775, 22.202], [0.484, 7.026, 21.913], [9.567, 8.473, 19.552], [6.855, 1.773, 22.211], [4.414, 1.872, 19.892], [9.477, 5.439, 19.177], [5.776, 8.733, 18.288], [8.256, 6.93, 19.607], [5.74, 3.524, 21.918], [4.745, 7.064, 17.766], [1.604, 8.776, 22.201], [0.489, 0.025, 21.912], [0.166, 5.275, 23.728], [5.413, 5.275, 23.731], [5.95, 9.121, 16.153], [3.097, 3.575, 19.545], [9.517, 7.024, 23.305], [8.266, 0.017, 21.725], [7.363, 1.704, 19.868], [10.194, 0.328, 18.969], [2.086, 10.464, 17.925], [8.448, 10.319, 19.634], [3.012, 3.526, 21.721], [9.522, 0.021, 23.304], [8.226, 5.276, 23.679], [8.228, 1.776, 23.68], [0.72, 8.95, 18.479], [2.972, 5.28, 23.674], [7.462, 7.322, 17.749], [4.916, 0.1, 18.181], [6.853, 8.774, 22.208], [3.008, 7.033, 21.719], [0.487, 3.526, 21.913], [2.976, 1.776, 23.674], [4.264, 7.026, 23.303], [5.416, 1.773, 23.731], [3.151, 6.933, 19.515], [10.254, 8.874, 16.625], [8.226, 8.773, 23.681], [5.521, 5.1, 17.694], [5.332, 3.051, 14.343], [5.68, 7.082, 14.836], [2.138, 5.71, 12.636], [6.628, 10.442, 12.755], [1.663, 10.177, 15.351], [4.29, 8.706, 19.711], [5.257, 0.613, 14.428], [1.613, 9.487, 13.178], [0.431, 5.253, 17.264], [8.776, 2.474, 15.694], [5.46, 5.019, 15.74], [7.488, 2.431, 13.595], [9.822, 8.217, 12.077], [6.511, 1.538, 16.452], [8.292, 7.187, 14.961], [0.36, 1.52, 16.114]]}, "structure_after_r2SCAN": {"cell_angstrom": [10.5, 10.5, 29.0], "elements": "O Si Si Si O O O Si O O O Si Si O Si O Si Si Si O Si O O Si O O O Si Si O O O O O Si O O Si O O Si O O O O Si O O Si O O O O Si O Si O O O Si Si O O Si O O O O O O O O Hf O O Hf O O O O Hf O O Hf Hf O Hf O O O Hf O Hf O O O O O Hf O Hf O O O Hf O O Hf O O Hf Hf O O Hf O O O O Hf Hf O O O O Hf O Hf O O Hf O O O Hf O O O Hf O Hf O O Hf Ca Ca Sr Ca Sr O O O Sr Ca O O Sr O O O", "tags": "1110001111100100011011100101100111000101100000110010101100000111001000012121221112122112221111122121211122121111212222112211112222121122222211211111111111111111", "positions_angstrom": [[1.58, 7.665, 11.158], [3.293, 2.756, 11.088], [6.588, 7.116, 9.265], [1.159, 3.825, 6.057], [6.919, 7.622, 6.073], [6.469, 1.469, 6.294], [10.368, 4.066, 9.974], [8.04, 2.603, 11.988], [4.192, 5.673, 18.799], [8.224, 9.512, 10.861], [3.855, 6.593, 12.538], [8.874, 3.632, 6.383], [10.361, 4.846, 8.558], [8.934, 5.048, 15.094], [3.841, 4.795, 5.861], [1.033, 4.197, 7.644], [7.846, 0.888, 6.972], [7.486, 0.174, 10.066], [4.291, 10.371, 10.109], [4.77, 3.497, 5.462], [7.621, 5.28, 11.315], [9.696, 2.575, 12.071], [1.386, 10.174, 10.768], [8.081, 8.376, 6.957], [1.217, 0.791, 8.294], [7.755, 3.756, 10.878], [1.856, 8.238, 7.475], [9.298, 6.074, 13.932], [0.495, -0.001, 9.477], [8.982, 2.022, 6.676], [10.392, 9.069, 8.927], [3.947, 1.362, 10.61], [5.626, 7.482, 10.529], [7.657, 6.065, 9.89], [2.26, 1.358, 7.191], [3.602, 4.779, 7.46], [3.718, 9.927, 8.685], [5.991, 0.483, 14.958], [2.317, 4.683, 5.269], [7.383, 1.326, 11.241], [2.231, 9.022, 11.653], [7.567, 8.204, 8.516], [1.594, 2.268, 6.043], [10.159, 4.002, 5.431], [4.715, 6.122, 5.54], [6.066, 3.047, 6.345], [3.576, 3.305, 12.533], [5.888, 10.248, 10.035], [0.318, 7.854, 7.95], [0.245, 6.421, 8.724], [10.029, 1.242, 9.963], [8.157, 9.908, 6.416], [1.653, 2.617, 10.98], [4.162, 3.597, 8.403], [6.174, 5.424, 12.054], [5.356, 6.86, 12.067], [7.372, 3.883, 5.821], [3.384, 2.216, 8.004], [7.768, 0.681, 8.557], [3.17, 9.232, 7.308], [5.41, 7.195, 6.549], [3.821, 3.874, 9.959], [5.975, 7.885, 13.143], [0.072, 2.594, 10.704], [5.585, 6.609, 8.064], [2.811, 0.039, 6.415], [3.808, 9.379, 11.3], [9.612, 7.793, 6.83], [8.996, 4.578, 7.705], [4.389, 8.449, 6.617], [5.712, 3.369, 7.917], [8.765, 5.814, 12.327], [4.122, 0.396, 22.566], [0.386, 6.21, 13.72], [5.594, 0.397, 21.181], [3.177, 0.455, 18.924], [2.83, 9.153, 22.938], [8.115, 7.395, 20.987], [7.469, 10.317, 17.16], [6.899, 9.093, 19.351], [0.68, 2.176, 17.358], [8.118, 3.896, 20.988], [7.462, 10.465, 14.316], [4.122, 3.896, 22.569], [6.706, 5.649, 21.473], [1.672, 7.662, 17.265], [8.116, 8.965, 15.578], [5.59, 7.397, 21.179], [0.023, 2.146, 22.989], [0.023, 9.148, 22.992], [5.688, 2.296, 17.741], [9.551, 3.287, 17.596], [8.267, 4.126, 18.829], [6.975, 4.023, 17.321], [6.886, 5.709, 19.311], [2.869, 0.397, 20.98], [5.27, 9.145, 22.994], [1.694, 9.266, 19.363], [9.374, 3.896, 22.569], [1.851, 3.803, 17.22], [1.456, 5.651, 21.467], [1.725, 2.126, 19.295], [4.452, 3.77, 17.212], [1.761, 5.659, 19.343], [1.46, 2.148, 21.466], [0.338, 7.4, 21.176], [9.466, 8.83, 18.78], [6.71, 2.146, 21.474], [4.278, 2.247, 19.234], [9.347, 5.805, 18.493], [5.614, 9.122, 17.657], [8.167, 7.313, 18.892], [5.594, 3.897, 21.182], [4.523, 7.484, 17.134], [1.458, 9.149, 21.464], [0.343, 0.398, 21.175], [0.021, 5.648, 22.992], [5.268, 5.648, 22.995], [5.574, 9.489, 15.582], [3.013, 3.966, 18.836], [9.372, 7.397, 22.569], [8.12, 0.39, 20.988], [7.24, 2.066, 19.172], [10.068, 0.682, 18.22], [1.994, 10.86, 17.17], [8.336, 10.67, 18.896], [2.867, 3.899, 20.985], [9.377, 0.394, 22.568], [8.081, 5.649, 22.942], [8.083, 2.149, 22.944], [0.581, 9.351, 17.627], [2.827, 5.653, 22.938], [7.271, 7.629, 17.045], [4.758, 0.48, 17.551], [6.708, 9.147, 21.472], [2.863, 7.406, 20.983], [0.342, 3.899, 21.176], [2.831, 2.15, 22.937], [4.119, 7.399, 22.567], [5.271, 2.146, 22.995], [2.989, 7.354, 18.792], [9.986, 9.294, 15.926], [8.081, 9.146, 22.945], [5.516, 5.541, 17.182], [5.338, 3.651, 13.967], [4.365, 7.531, 14.707], [1.875, 5.484, 12.021], [6.198, 9.906, 12.41], [2.275, 11.221, 14.632], [4.167, 9.1, 19.097], [4.917, 0.815, 13.812], [1.895, 9.366, 13.182], [0.42, 5.606, 16.66], [8.614, 2.844, 15.392], [5.221, 5.539, 15.276], [7.406, 2.911, 13.396], [9.914, 8.355, 12.154], [6.252, 1.862, 15.788], [8.683, 7.598, 14.186], [0.293, 1.948, 15.454]]}, "run_times": ["melt and quench of 2 cells with the learned potential PET-MAD, 64 runs (160 atoms): 1,929 to 5,325 s each on 4 vCPUs (AMD EPYC, Intel Xeon).", "r²SCAN relaxation, 127 runs (160 atoms): 106 to 887 s each on 16 vCPUs (AMD EPYC, Intel Xeon).", "HSE06 single point, 4 runs (160 atoms): 398 to 723 s each on 16 vCPUs (AMD EPYC, Intel Xeon)."]}